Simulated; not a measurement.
{"formula": "CrVF6", "space_group": "R-3", "property": "band gap", "method": {"name": "HSE06, without phonons or spin–orbit coupling", "program": "dft", "known_error": "In our tests on 44 magnetic insulators of 3d metals, HSE06 missed the measured gap, mostly an edge of absorption, by 0.7 eV on average, and was usually too wide."}, "notes": ["The least direct gap is taken within one spin.", "HSE06's band edges were sought on its k-mesh, at points where the ground state's bands lie at or near their edges, and where its own levels pointed to a narrower gap. So a place that symmetry doesn't fix is usually taken from those bands, and is only rough.", "Excitations within a partly filled d shell can absorb light far below this gap.", "Coordinates of k are in the reciprocal axes of the conventional cell.", "The remaining notes are on the crystal's structure and ground state.", "r²SCAN+U can choose the wrong magnetic order, or give one to a crystal that really has none."], "structure": {"cell": {"a": 4.985, "c": 13.385}, "sites": [["Cr", "3a", 0, 0, 0], ["V", "3b", 0, 0, 0.5], ["F", "18f", 0.002, 0.3743, 0.749]], "relaxed_in": "r²SCAN+U (U = 1 eV on Cr and 1 eV on V)", "starting_structure": "a calculated one from the Alexandria database"}, "values": {"band_gap_eV": 3.7, "gap_type": "indirect", "valence_top_at": "near k = (0.18, 0.05, 0.96)", "conduction_bottom_at": "zone-boundary point k = (0.5, 0, 0.5)", "least_direct_gap_eV": 3.74, "least_direct_gap_at": "near k = (0.18, 0.05, 0.96)", "sizes_of_the_largest_moments_within_atomic_spheres_μB": {"Cr": 2.45, "V": 1.56}}, "ground_state": {"method": "r²SCAN+U", "program": "dft", "energy_above_hull_meV_per_atom": 0, "band_gap_eV": 1.83, "magnetic_order": "ferromagnetic"}, "notes_on_the_results": {"notes": ["Both edges belong to the majority spin."]}, "run_times": {"this_property": ["HSE06 single point with band energies (8 atoms, 81 k-points, bands at 5 k-points, spin-polarised): 17 s on 16 vCPUs (AMD EPYC)."]}}